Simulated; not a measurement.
{"material": "amorphous SrTiO₃", "defect": "interstitial Na", "method": "These results are calculated by density functional theory, in the hybrid HSE06 unless a key names another functional. The film is modelled by 6 periodic cells, with no surface, which were chosen from 8 for a low energy and a wide gap. First the learned potential PET-MAD-S 1.6 quenched them from the melt at about 60 K/ps, with springs to keep hot anions from pairing. r²SCAN then aged each by keeping whichever of over 100 local disturbances lowered it, and r²SCAN+rVV10 relaxed it to zero stress. Plain r²SCAN then relaxed its atoms once more. Each site is a random hollow of a cell. The film only relaxes about the defect, and isn't melted or annealed with it, so an impurity that was there during growth may be bonded otherwise. The search can move the defect by a bond or more, and to another place at each charge. Our plane-wave PAW DFT code relaxed each charge at fixed volume and spin, first in r²SCAN (500 eV) from distorted starts and from the neighbouring charges' structures, and then in HSE06 (450 eV) from the best of those, at Γ. Spin–orbit coupling and zero-point motion are left out. Charged cells have Kumagai and Oba's correction, and vertical levels that of Gake et al., both in our own code, with the film's dielectric constants from perturbation theory in r²SCAN, at Γ in one to three of its cells.", "known_error": "In our tests, mostly on vacancies, H and main-group guests in oxides and nitrides, a site's thermodynamic level in HSE06 moved by 0.05 eV in VASP at the same structures (root mean square), by 0.2 in a cell four times as large, and by 0.2 with 60% more starts, which moved a mean of six sites by 0.1. Most hardly moved, and a few by 1 eV or more. Those starts moved HSE06's vertical levels by 0.4 eV, and formation energies in both HSE06 and r²SCAN by 0.2, apart from two sites in Si₃N₄. Where we compared them, HSE06's gaps of such cells lay from about 1.5 eV under measured ones (SiO₂ and AlN) to about 1 over (Nb₂O₅), so whether a level near an edge is in a real film's gap isn't settled.", "check_against_measurements": "In HSE06, eleven vertical levels in amorphous oxides were 0.9 eV from measured absorption, photoemission and detrapping energies (root mean square), which misses our bar of 0.6, though an absorption also has the attraction that these leave out. The error in a change was 1.2 eV, against 2.1 for predicting none. HSE06's thermodynamic levels in two silicate glasses failed against redox potentials in melts: under 80% of pairs were in order, and changes were worse than predicting none. A melt compensates each charge and these cells don't, and the errors follow the defect's charge, by about 1 eV for each unit.", "definitions": "A level is the Fermi level at which two relaxed charges are equal in energy, whatever barrier lies between them. A vertical level keeps the atoms of its first charge, and has no attraction between electron and hole. Each method's edges are its own highest filled and lowest empty levels of the same cell with nothing added. They can be tail states, and they and the film's own traps can lie on the miscoordinated atoms that a fast quench leaves. U is the level at which a charge gains an electron less that at which it loses one. It is given only at sites where every carrier is on or beside the defect, and the spin on the Na changes in both steps with no bond between anions made or broken, so its mean needn't be the difference of the mean levels. A carrier counts as spread if under about half of it lies in a sphere of 15 atoms' volume. So small a cell can't hold a shallow, hydrogen-like state. A state with no unpaired electron is spin-restricted. Each method has its own state of each charge, which is the lowest that it found, except that one with a spread carrier has to be 0.7 eV lower to count, and one with a carrier trapped elsewhere 0.5 eV. Charges that weren't tried can be lower, as the film itself can trap further carriers. A bond is any contact within 0.45 Å of the covalent radii's sum that no third atom bridges at over 80°. Formation energies have the Fermi level at the method's own valence edge, and exchange atoms with bcc Na. They leave out what the glass itself gained, where undoing the defect shows a gain. If the Na held all the change, its formal valence would be the charge. An atom's spin or share is that in its Voronoi cell.", "charges_tried": ["+1", "0"], "site": "3 of 6", "place_angstrom": [6.09, 9.59, 4.81], "the_host_cells_atoms_by_number_of_bonds_in_r2scan": {"O": {"3": 5, "4": 50, "5": 7, "6": 1}, "Sr": {"6": 7, "7": 8, "8": 5, "9": 1}, "Ti": {"4": 3, "5": 11, "6": 7}}, "structure_before_relaxing_made_from_the_r2scan_host": {"lattice_angstrom": [[11.276, 0.061, 0.362], [0.058, 11.04, -0.125], [0.376, -0.13, 12.025]], "positions_angstrom": {"O1": [2.14, 9.88, 2.9], "O2": [3.63, 4.56, 11.23], "O3": [3.22, 4.97, 8.41], "O4": [2.1, 11.0, 0.43], "O5": [11.29, 9.67, 11.74], "O6": [5.73, 1.64, 10.66], "O7": [7.1, 1.14, 0.83], "O8": [6.98, 6.11, 3.68], "O9": [2.59, 9.4, 5.46], "O10": [4.28, 10.55, 9.58], "O11": [4.63, 5.08, 3.17], "O12": [5.54, 3.71, 0.81], "O13": [1.53, 6.75, 10.02], "O14": [5.35, 9.68, 12.7], "O15": [8.97, 7.04, 8.96], "O16": [0.37, 9.31, 8.55], "O17": [8.07, 4.92, 1.52], "O18": [10.39, 0.98, 8.86], "O19": [9.94, 7.05, 2.75], "O20": [-0.15, 11.78, 5.2], "O21": [0.63, 2.52, 0.6], "O22": [6.67, 8.73, 8.62], "O23": [0.37, 2.01, 3.26], "O24": [2.42, 8.28, 0.55], "O25": [10.29, 5.78, 11.93], "O26": [4.2, 2.72, 5.02], "O27": [6.93, 2.51, 6.36], "O28": [7.71, 4.92, 7.4], "O29": [10.54, 0.25, 1.98], "O30": [6.43, 3.23, 3.22], "O31": [10.13, 1.13, 11.49], "O32": [0.64, 5.27, 1.4], "O33": [10.93, 3.56, 9.68], "O34": [10.04, 6.41, 5.45], "O35": [6.11, 11.62, 7.82], "O36": [1.06, 6.45, 7.1], "O37": [7.2, 9.19, 2.48], "O38": [3.29, 2.39, 9.82], "O39": [5.06, 2.98, 8.04], "O40": [6.09, 7.84, 5.69], "O41": [0.86, 4.46, 4.18], "O42": [3.58, 0.94, 7.33], "O43": [8.44, 3.21, 11.34], "O44": [5.76, 6.49, 1.13], "O45": [10.09, 4.33, 3.09], "O46": [8.73, 1.11, 3.95], "O47": [5.36, 5.22, 5.94], "O48": [4.18, 8.35, 2.67], "O49": [6.08, 4.64, 9.6], "O50": [1.18, 0.4, 10.26], "O51": [10.3, 9.67, 4.11], "O52": [8.26, 2.51, 8.84], "O53": [4.23, 1.44, 2.59], "O54": [9.02, 9.31, 6.89], "O55": [5.28, 0.24, 5.3], "O56": [1.52, 2.73, 6.12], "O57": [1.11, 7.37, 3.73], "O58": [2.7, 3.57, 2.29], "O59": [9.91, 3.28, 6.23], "O60": [3.58, 7.83, 8.31], "O61": [3.52, 6.88, 4.87], "O62": [9.04, 9.82, 9.95], "O63": [7.53, 8.25, 11.92], "Sr64": [7.97, 4.18, 5.0], "Sr65": [3.69, 2.02, 12.33], "Sr66": [10.15, 5.21, 7.72], "Sr67": [8.67, 10.24, 0.58], "Sr68": [9.08, 2.47, 1.73], "Sr69": [6.44, 10.2, 10.55], "Sr70": [2.88, 4.71, 5.82], "Sr71": [5.87, 6.55, 7.92], "Sr72": [1.45, 1.84, 8.29], "Sr73": [8.78, 0.91, 6.92], "Sr74": [6.44, 11.49, 3.05], "Sr75": [0.22, 8.78, 1.76], "Sr76": [10.63, 7.65, 10.56], "Sr77": [1.16, 4.5, 11.0], "Sr78": [7.72, 5.71, 11.25], "Sr79": [2.66, 0.68, 4.68], "Sr80": [0.17, 8.72, 6.07], "Sr81": [8.3, 8.18, 4.55], "Sr82": [3.26, 5.99, 1.32], "Sr83": [2.47, 9.2, 10.27], "Sr84": [4.75, 9.56, 6.96], "Ti85": [6.33, 5.07, 2.27], "Ti86": [11.11, 6.03, 4.12], "Ti87": [11.38, 2.72, 5.44], "Ti88": [0.38, 0.63, 0.08], "Ti89": [5.36, 6.47, 4.74], "Ti90": [2.29, 6.6, 8.41], "Ti91": [4.55, 3.09, 3.28], "Ti92": [6.87, 2.4, 11.86], "Ti93": [0.91, 3.57, 2.28], "Ti94": [6.06, 8.39, 1.34], "Ti95": [9.81, 5.61, 1.68], "Ti96": [2.75, 8.32, 4.05], "Ti97": [10.36, 0.39, 3.93], "Ti98": [4.26, 4.02, 9.63], "Ti99": [9.67, 2.36, 10.08], "Ti100": [4.56, 1.1, 8.98], "Ti101": [6.92, 3.5, 8.09], "Ti102": [8.45, 8.73, 8.5], "Ti103": [3.23, 9.59, 1.41], "Ti104": [5.26, 1.64, 6.4], "Ti105": [10.87, 10.64, 9.9], "Na106": [6.09, 9.59, 4.81]}}, "gap_in_hse06_ev": 4.63, "gap_in_r2scan_ev": 3.29, "levels": [{"charges": "+1/0", "above_valence_edge_in_hse06_ev": 3.68, "below_conduction_edge_in_hse06_ev": 0.95, "above_valence_edge_in_r2scan_ev": 3.08, "notes_on_hse06": ["Here a carrier lies mainly on the film's atoms beyond the defect's first neighbours at charge 0, in a trap that the film has anyway or that the defect made."]}], "states_in_hse06": [{"charge": "+1", "unpaired_electrons": 0, "lowest_of_the_charges_tried_at_fermi_levels": "below 3.68 eV", "formation_energy_in_r2scan_ev": -2.88, "correction_included_in_hse06_ev": 0.19, "bonds_of_the_added_Na": "O at 2.17, O at 2.18, O at 2.20, O at 2.28 Å", "unpaired_electrons_tried_in_either_method": [0], "starts": {"HSE06": 1, "r²SCAN": 6}, "largest_force_ev_per_angstrom": 0.035, "relaxed_positions_of_atoms_that_moved_over_0.15_angstrom": {"O14": [5.23, 9.51, 12.57], "O37": [7.0, 9.26, 2.55], "O46": [8.8, 1.3, 3.9], "O51": [10.13, 9.74, 4.03], "Sr68": [9.17, 2.51, 1.61], "Sr74": [6.59, 11.79, 3.06], "Sr84": [4.68, 9.57, 7.13], "Na106": [5.38, 9.33, 4.16]}}, {"charge": "0", "unpaired_electrons": 1, "carriers": "some trapped elsewhere in the film", "lowest_of_the_charges_tried_at_fermi_levels": "above 3.68 eV", "formation_energy_in_r2scan_ev": 0.2, "bonds_of_the_added_Na": "O at 2.16, O at 2.18, O at 2.18, O at 2.27 Å", "atoms_with_most_spin": [{"atom": "Ti88", "spin": 0.86, "from_the_added_atom_angstrom": 7.0, "bonds": "O at 1.92, O at 1.98, O at 2.08, O at 2.14, O at 2.17, O at 2.21 Å"}], "unpaired_electrons_tried_in_either_method": [1], "starts": {"HSE06": 2, "r²SCAN": 13}, "largest_force_ev_per_angstrom": 0.015, "relaxed_positions_of_atoms_that_moved_over_0.15_angstrom": {"O4": [2.28, 10.94, 0.39], "O14": [5.28, 9.48, 12.59], "O37": [7.04, 9.27, 2.57], "O46": [8.8, 1.3, 3.95], "Sr68": [9.2, 2.51, 1.61], "Sr74": [6.6, 11.79, 3.07], "Sr84": [4.67, 9.58, 7.14], "Na106": [5.42, 9.35, 4.17]}}]}